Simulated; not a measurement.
{"formula": "CaCo2Ga2B", "space_group": "P4/mmm", "property": "plasma frequency and Fermi velocity", "method": {"name": "r²SCAN", "program": "The DFT code and BoltzTraP2 26.3.1", "known_error": "In our tests on 28 metals, its plasma frequencies missed the measured ones by 13% in the median and were mostly too high, most of all in the magnets Fe and FeSn, at 1.7 and 2.6 times the measured."}, "notes": ["BoltzTraP2 interpolated the bands from 315 irreducible k-points. The sums over the Fermi surface are at 300 K, without spin–orbit coupling. The plasma frequency is Drude's, unscreened. All electrons are taken to have one mean free path λ, which isn't calculated. Correlations that make electrons heavier are left out.", "These are the figures of the magnetic order that is given, and can change much with that order.", "The remaining notes are on the crystal's structure and ground state.", "r²SCAN puts the magnetic metals Cr, Fe and Co too low in energy beside many of their compounds, so one that has been made can seem unstable, most of all where that element is among its competing phases.", "r²SCAN can give a metal moments that are too large, or that the real one lacks, and can choose the wrong order."], "values": {"plasma_frequency_eV": 3.17, "rms_fermi_velocity_1e5_m_per_s": 4.31, "resistivity_times_mean_free_path_1e-16_ohm_m2": 21.7, "lowest_plasma_frequency_eV": 1.49, "highest_plasma_frequency_eV": 3.73, "resistivity_times_mean_free_path_along_best_axis_1e-16_ohm_m2": 15.8, "resistivity_times_mean_free_path_along_worst_axis_1e-16_ohm_m2": 84.7}, "structure": {"cell": {"a": 3.917, "c": 5.527}, "sites": [["Ca", "1a", 0, 0, 0], ["Co", "2e", 0, 0.5, 0.5], ["Ga", "2h", 0.5, 0.5, 0.2374], ["B", "1b", 0, 0, 0.5]], "relaxed_in": "r²SCAN", "starting_structure": "a calculated one from the Alexandria database"}, "ground_state": {"method": "r²SCAN", "program": "dft", "energy_above_hull_meV_per_atom": 57, "magnetic_order": "antiferromagnetic"}, "notes_on_the_results": {"notes": ["The plasma frequency is 3.73 eV in the ab plane and 1.49 along c, with a root mean square of 3.17. On their own k-mesh, these sums have 0.29 states per eV and atom at the Fermi level.", "The resistivity times λ is 15.8 × 10⁻¹⁶ Ω m² in the ab plane and 84.7 along c, with a harmonic mean of 21.7."]}, "run_times": {"this_property": ["r²SCAN single point with band energies, 5 runs (12 atoms, 800 k-points, spin-polarised): from 19 s (bands at 56 k-points) to 47 s (bands at 320 k-points) on 16 vCPUs (AMD EPYC), summing to 2.7 min.", "BoltzTraP2, band interpolation and Boltzmann transport, 3 runs (12 atoms, 12 bands): from 5 s (56 irreducible k-points) to 6 s (126 irreducible k-points) on 4 vCPUs (AMD EPYC), summing to 16 s.", "Together these used 45 vCPU-minutes."]}}